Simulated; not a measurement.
{"formula": "MoIr0.233Rh0.767", "space_group": "Pmma", "property": "random alloy", "of": {"alloy": "MoIr1-xRhx", "x": 0.767}, "method": {"name": "r²SCAN on a special quasirandom cell of 60 atoms, at 0 K and without the entropy of mixing", "program": "The DFT code, and icet 4.0 for the arrangement", "known_error": "We have no test on such alloys, and in our tests on eight alloys of two metals, the mixing energy missed the measured or fitted one by 17 meV per atom on average, and by 48 in Cu–Au."}, "notes": ["Neither end member was found to have moments, and the cell was calculated without spin.", "The distances are means over each shared site's 12 nearest atoms.", "The formation energy is relative to bcc Mo, fcc Rh and fcc Ir.", "Our list of phases has no other structure of this formula, so none was compared."], "values": {"mixing_energy_meV_per_atom": -2.6, "interaction_parameter_eV_per_shared_site": -0.029, "formation_energy_eV_per_atom": -0.229, "density_g_per_cm3": 12.55, "volume_Å3_per_atom": 14.54, "volume_above_vegards_law_percent": 0.0, "mean_nearest_neighbour_distances_Å": {"Mo–Ir": 2.73, "Mo–Rh": 2.74, "Ir–Ir": 2.76, "Ir–Rh": 2.76, "Rh–Rh": 2.75}}, "structure": {"cell": {"a": 4.414, "b": 2.74, "c": 4.809}, "sites": [["Mo", "2e", 0.25, 0, 0.1711], [{"Ir": 0.233, "Rh": 0.767}, "2f", 0.25, 0.5, 0.6743]], "relaxed_in": "r²SCAN", "starting_structure": "one between the relaxed MoIr and MoRh, both begun in the structure of MoIr, which is a measured one from the Crystallography Open Database"}, "ground_state": {"method": "r²SCAN", "program": "dft", "energy_above_hull_meV_per_atom": 0}, "notes_on_the_results": {"notes": ["The mixing energy takes the end members on the cell's own k-points, and would be −2.4 meV per atom with them on their usual meshes. In our tests on small cells of metals, the k-points left errors of up to 4 meV per atom in the mixing energy.", "The structure is the supercell's average, in MoIr's symmetry, and the atoms lie up to 0.01 Å from its sites. A learned potential took the relaxation's first steps, and DFT finished it."]}, "run_times": {"this_property": ["r²SCAN single point, 31 runs: from 3 s (4 atoms, 540 k-points, light settings) to 21 s (4 atoms, 1,875 k-points) on 4 vCPUs (AMD EPYC), summing to 4.2 min.", "r²SCAN single point (60 atoms, 5×5×5 k-mesh): 3.9 min on 16 vCPUs (AMD EPYC).", "r²SCAN relaxation, 2 runs (4 atoms, 648 k-points): 7 s (5 steps) and 9 s (4 steps) on 4 vCPUs (AMD EPYC).", "r²SCAN relaxation, 3 runs: from 15 s (4 atoms, 3,520 k-points, 5 steps) to 4.4 min (60 atoms, 4×4×4 k-mesh, 4 steps) on 16 vCPUs (AMD EPYC), summing to 5.0 min.", "r²SCAN single point with band energies, 2 runs (4 atoms): 11 s (672 k-points, bands at 576 k-points) and 16 s (720 k-points, bands at 569 k-points) on 4 vCPUs (AMD EPYC).", "r²SCAN single point with density of states (4 atoms, 2,592 k-points): 15 s on 4 vCPUs (AMD EPYC).", "r²SCAN+SOC single point with density of states (4 atoms, 2,592 k-points): 17 s on 16 vCPUs (AMD EPYC).", "The learned potential PET-MAD, first guess at the structure, which DFT may not use (4 atoms): 9 s on 4 vCPUs (AMD EPYC).", "The learned potential PET-MAD, relaxations of the shaken end members, with the choice of their supercell (60 atoms): 22 s on 4 vCPUs (AMD EPYC).", "icet and the learned potential PET-MAD, search for a special quasirandom structure, and its relaxation to start DFT from (60 atoms): 23 s on 4 vCPUs (AMD EPYC).", "Together these used 2.8 vCPU-hours.", "Of these, the runs added for a random alloy's supercell (methods run: r²SCAN, a learned potential) used 2.7 vCPU-hours.", "A calculation may also rest on runs that weren't added for it.", "Its runs, timed or not, include those on its pure end members."]}}